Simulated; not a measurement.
{"formula": "C13H23N3O3", "space_group": "P1", "property": "band gap under pressure", "method": {"name": "r²SCAN+rVV10, from cells of slightly less and more volume with the shape and atoms relaxed, at 0 K", "program": "dft", "known_error": "In our tests of r²SCAN on nine mostly stiff crystals without moments, the gap's dE/d ln V was on average 1.0 eV from the measured one and its dE/dP 7 meV per GPa, though a soft crystal's error per GPa can be many times that."}, "notes": ["Its molecules, chains or layers are only weakly bound to one another, so the modulus, and any slope per GPa, is rough.", "The remaining notes are on the crystal's structure and ground state.", "In a crystal of molecules, the gap in r²SCAN+rVV10 was typically 35 to 45% narrower than by G₀W₀ in our tests."], "caution": "Some of these results are doubtful; see the notes after them.", "structure": {"cell": {"a": 5.677, "b": 7.832, "c": 9.093, "alpha": 115.34, "beta": 98.61, "gamma": 101.73}, "sites": [["C", "1a", 0, 0, 0], ["C", "1a", -0.0052, 0.877, 0.8143], ["C", "1a", 0.0041, 0.5841, 0.5739], ["C", "1a", 0.0489, 0.5724, 0.8385], ["C", "1a", 0.0238, 0.381, 0.5478], ["C", "1a", 0.1586, 0.4216, 0.7233], ["C", "1a", 0.2683, 0.0694, 0.1102], ["C", "1a", 0.417, 0.7599, 0.3295], ["C", "1a", 0.457, 0.0722, 0.5704], ["C", "1a", 0.5303, 0.5959, 0.2416], ["C", "1a", 0.7536, 0.5659, 0.4714], ["C", "1a", 0.8179, 0.8841, 0.0576], ["C", "1a", 0.9204, 0.1815, 0.0166], ["H", "1a", 0.0427, 0.2708, 0.9775], ["H", "1a", 0.1588, 0.6603, 0.5442], ["H", "1a", 0.1645, 0.6602, 0.968], ["H", "1a", 0.1276, 0.2887, 0.7386], ["H", "1a", 0.1247, 0.3228, 0.4541], ["H", "1a", 0.2819, 0.1756, 0.2398], ["H", "1a", 0.3279, 0.9479, 0.1148], ["H", "1a", 0.2822, 0.0125, 0.5921], ["H", "1a", 0.3989, 0.1427, 0.0631], ["H", "1a", 0.359, 0.4869, 0.7474], ["H", "1a", 0.4239, 0.1576, 0.5051], ["H", "1a", 0.3867, 0.4581, 0.2033], ["H", "1a", 0.5943, 0.1704, 0.6914], ["H", "1a", 0.5615, 0.5994, 0.1271], ["H", "1a", 0.6326, 0.8171, -0.032], ["H", "1a", 0.7208, 0.9107, 0.5332], ["H", "1a", 0.7305, 0.137, 0.9387], ["H", "1a", 0.8002, 0.9861, 0.1802], ["H", "1a", 0.8827, 0.7702, 0.0735], ["H", "1a", 0.9253, 0.2732, 0.1481], ["H", "1a", 0.8647, 0.4982, 0.8411], ["H", "1a", 0.8366, 0.278, 0.5064], ["H", "1a", 0.9252, 0.6594, 0.3228], ["O", "1a", 0.201, 0.7439, 0.2621], ["O", "1a", 0.5584, 0.5147, 0.5054], ["O", "1a", 0.9703, 0.9482, 0.7163], ["N", "1a", 0.0222, 0.6944, 0.7552], ["N", "1a", 0.5568, 0.9152, 0.4744], ["N", "1a", 0.759, 0.6042, 0.3407]], "relaxed_in": "r²SCAN+rVV10", "starting_structure": "a measured one from the Crystallography Open Database"}, "values": {"gap_slope_with_pressure_meV_per_GPa": -39.0, "gap_slope_with_log_volume_eV": 0.5, "least_direct_gap_slope_with_log_volume_eV": 0.36, "hydrostatic_bulk_modulus_GPa": 12.8}, "ground_state": {"method": "r²SCAN+rVV10", "program": "dft", "energy_above_hull_meV_per_atom": 111, "band_gap_eV": 4.96, "magnetic_order": "none"}, "notes_on_the_results": {"notes": ["With 2% less and more volume (steps of 0.02 in ln V), and the shape and atoms relaxed, the pressure changes by +0.28 and −0.23 GPa, which is a bulk modulus of 12.8 GPa. Each 1% of volume changes a by 0.33%, b by 0.30% and c by 0.29%, and the angles too.", "The r²SCAN+rVV10 gap changes by −11 meV when squeezed and by +9 meV when stretched, so dE/d ln V is 0.50 eV and dE/dP is −39.0 meV per GPa.", "The least direct gap changes by −8 meV when squeezed and by +7 meV when stretched, so its dE/d ln V is 0.36 eV and its dE/dP is −28.2 meV per GPa.", "A slope of under 1 eV in the volume is within the method's error, so even its sign is unsure.", "The remaining notes are on the crystal's structure and ground state.", "Its volume ends 8% smaller than in the measured structure from which it began. The calculation leaves out thermal and zero-point expansion."]}, "run_times": {"this_property": ["r²SCAN+rVV10 relaxation in a fixed cell, 11 runs (42 atoms, 120 k-points): from 19 s (1 step) to 1.9 min (9 steps) on 16 vCPUs, summing to 11 min.", "r²SCAN+rVV10 single point with band energies, 3 runs (42 atoms, 36 k-points, bands at 79 k-points): 12 to 23 s each on 16 vCPUs (AMD EPYC), summing to 55 s.", "Together these used 3.3 vCPU-hours."]}}